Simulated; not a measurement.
{"formula": "TiW3", "space_group": "Immm", "property": "electron–phonon coupling and superconductivity", "method": {"name": "Harmonic phonons and their coupling to the electrons by linear response in PBEsol, with spin–orbit coupling, and then the isotropic Eliashberg equations, with an assumed μ* of 0.13, the conventional value (arXiv:cond-mat/9604124), which we take at the phonons' root mean square energy", "program": "dft", "known_error": "In our tests on 11 heavy superconductors it gave 0.4 to 3.4 times the measured transition temperatures, and typically 0.8 times."}, "notes": ["The mesh of phonons stands for a supercell 13 Å wide. The electrons' smearing of 0.4 eV, with which the phonons were calculated, can hide a weak charge-density wave. For the sums over the Fermi surface, the phonons and their coupling were interpolated onto a much denser mesh.", "The anisotropic transition temperature is from equations that let the gap vary over the Fermi surface, and follow the density of states away from the Fermi level.", "A transition temperature of zero means that none was found down to 0.1 K.", "It's in PBEsol since we don't run r²SCAN's linear response with spin–orbit coupling."], "caution": "Some of these results are doubtful; see the notes after them.", "values": {"electron_phonon_coupling_lambda": 0.34, "lambda_by_the_element_that_moves": {"Ti": 0.1, "W": 0.23}, "three_lowest_branches_share_of_lambda_percent": 28, "most_strongly_coupled_share_of_the_zone_that_gives_half_of_lambda_percent": 42, "superconducting_temperature_K": 0.0, "superconducting_temperature_at_other_mu_star_K": {"0.10": 0.3, "0.16": 0}, "superconducting_temperature_anisotropic_K": 0.11, "sommerfeld_coefficient_with_phonon_enhancement_mJ_per_K2_per_mol_of_formula_units": 9.8, "states_of_both_spins_at_fermi_level_per_eV_per_atom": 0.78, "plasma_energy_eV": 5.5, "root_mean_square_fermi_speed_1e6_m_per_s": 0.48, "coupling_weighted_logarithmic_mean_phonon_energy_meV": 21, "coupling_weighted_root_mean_square_phonon_energy_meV": 24, "lambda_times_mean_square_phonon_energy_meV2": 200, "phonon_energy_below_which_half_of_lambda_lies_meV": 21, "highest_phonon_energy_meV": 37}, "structure": {"cell": {"a": 3.159, "b": 4.448, "c": 9.016}, "sites": [["Ti", "2a", 0, 0, 0], ["W", "2c", 0.5, 0.5, 0], ["W", "4j", 0.5, 0, 0.2562]], "relaxed_in": "r²SCAN", "starting_structure": "a calculated one, made by putting other elements into a structure from the Materials Project or the Crystallography Open Database and relaxing it with the learned potential PET-OMat"}, "ground_state": {"method": "r²SCAN", "program": "dft", "energy_above_hull_meV_per_atom": 23, "magnetic_order": "none"}, "notes_on_the_results": {"notes": ["The values aren't for the structure given, but for the one to which it relaxes again in PBEsol without spin–orbit coupling, where its volume is 1.8% smaller.", "The density of states is averaged over much less than 0.1 eV, and a mean over that range differs from it.", "With an eighth of the points on the mesh for the Fermi surface, λ comes out 7% lower. That is usually mostly the coarser mesh's own error, and no error bar. The full mesh's density of states is within 3% of the converged one. The phonons' own mesh wasn't refined. At q = (0, 0.5, 0.5) and q = (0.5, 0, 0.5) in the reciprocal axes of the cell that is given, where a distortion would double the primitive cell, the phonons are merely interpolated, so an instability there could be missed."]}, "run_times": {"this_property": ["PBEsol single point (4 atoms, 135 k-points): 2 s on 4 vCPUs (AMD EPYC 9R45).", "PBEsol relaxation (4 atoms, 576 k-points, 7 steps): 7 s on 4 vCPUs (AMD EPYC 9R45).", "PBEsol relaxation (4 atoms, 3,456 k-points, 6 steps): 13 s on 16 vCPUs (AMD EPYC).", "PBEsol+SOC DFPT electron–phonon coupling with its ground state, Boltzmann resistivity and Eliashberg equations (4 atoms, 864 k-points, 32-point q-mesh, 16,384-point fine k- and q-mesh): 1.9 h on 60 vCPUs (AMD EPYC).", "Together these used 115 vCPU-hours."]}}